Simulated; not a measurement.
{"formula": "Ni12Pd2Si7", "space_group": "P-6", "property": "relaxed structure and formation energy", "method": {"name": "r²SCAN", "program": "dft", "known_error": "On alloys and other crystals with few anions or none in our tests, it missed measured formation enthalpies by 0.05 eV per atom and volumes by 1.5% on average. Its competing phases and elements may have used any of our builds. Put on one zero, their energies agreed within 0.13 meV per atom in nine of ten, but about one magnetic run in fifty ended in another state."}, "notes": ["A learned potential took the relaxation's first steps, and DFT finished it. No distortion of lower symmetry was looked for, except any that an order of spins or orbitals brings, so the crystal may be unstable against one.", "The hull is built from a list of measured and predicted phases of these elements, in the same method. Most of those were relaxed by a learned potential and then loosely by DFT, which in a few left the potential's cell as it was.", "In our tests the cohesive energies of 22 transition metals missed by 0.4 eV per atom on average, and a compound carries its elements' errors in proportion.", "The states at the Fermi level are averaged over about 0.1 eV.", "A label such as Ni1 counts that element's sites, in the structure's order.", "Our list of phases has no other structure of this formula, so none was compared."], "structure": {"cell": {"a": 9.829, "c": 2.826}, "sites": [["Ni", "3j", 0.1153, 0.4076, 0], ["Ni", "3j", 0.4073, 0.2401, 0], ["Ni", "3k", 0.049, 0.7879, 0.5], ["Ni", "3k", 0.5165, 0.0997, 0.5], ["Pd", "1a", 0, 0, 0], ["Pd", "1d", "1/3", "2/3", 0.5], ["Si", "1e", "2/3", "1/3", 0], ["Si", "3j", 0.0873, 0.6239, 0], ["Si", "3k", 0.2447, 0.0423, 0.5]], "relaxed_in": "r²SCAN", "before_relaxation": {"source": "a calculated one from the Alexandria database", "space_group": "P-6", "cell": {"a": 9.833, "c": 2.93}, "sites": [["Ni", "3j", 0.1141, 0.4066, 0], ["Ni", "3j", 0.4058, 0.2372, 0], ["Ni", "3k", 0.0486, 0.7862, 0.5], ["Ni", "3k", 0.5184, 0.0996, 0.5], ["Pd", "1a", 0, 0, 0], ["Pd", "1d", "1/3", "2/3", 0.5], ["Si", "1e", "2/3", "1/3", 0], ["Si", "3j", 0.0875, 0.6244, 0], ["Si", "3k", 0.2446, 0.0416, 0.5]]}}, "values": {"formation_energy_eV_per_atom": -0.516, "energy_above_hull_meV_per_atom": 47, "cohesive_energy_eV_per_atom": 5.12, "band_gap_eV": 0.0, "states_at_fermi_level_per_eV_per_atom": 0.33, "unenhanced_sommerfeld_coefficient_mJ_per_K2_per_mol_of_atoms": 0.77, "density_g_per_cm3": 7.82, "volume_Å3_per_atom": 11.26, "magnetic_order": "none", "dimensions_of_bonding": 3, "is_polar": false, "nearest_neighbours_Å": {"Ni–Si": 2.24, "Pd–Si": 2.64}, "neighbours": {"Ni1": "4 Si (1 at 2.28, 2 at 2.31 and 1 at 2.34 Å), 6 Ni (2 at 2.52, 2 at 2.58 and 2 at 2.83 Å) and 2 Pd at 2.76 Å", "Ni2": "4 Si (1 at 2.24, 2 at 2.29 and 1 at 2.36 Å) and 8 Ni (2 at 2.47, 4 at 2.56 and 2 at 2.83 Å)", "Ni3": "4 Si (1 at 2.27, 2 at 2.31 and 1 at 2.33 Å), 6 Ni (2 at 2.47, 2 at 2.52 and 2 at 2.83 Å) and 2 Pd at 2.75 Å", "Ni4": "5 Si (2 at 2.40, 1 at 2.44 and 2 at 2.46 Å) and 8 Ni (4 at 2.56, 2 at 2.58 and 2 at 2.83 Å)", "Pd1 and Pd2": "6 Si at 2.64 to 2.65 Å, 6 Ni at 2.75 to 2.76 Å and 2 Pd at 2.83 Å", "Si1": "9 Ni (3 at 2.24 and 6 at 2.46 Å)", "Si2": "7 Ni at 2.28 to 2.40 Å and 2 Pd at 2.65 Å", "Si3": "7 Ni at 2.27 to 2.44 Å and 2 Pd at 2.64 Å"}, "shortest_distances_of_other_pairs_Å": {"Si–Si": 2.83}, "lowest_mixture_of_other_formulas": [{"formula": "Ni2Si", "space_group": "Pnma", "share_of_atoms": 0.714, "formation_energy_eV_per_atom": -0.529, "structure_is_from": "the Materials Project"}, {"formula": "NiPdSi", "space_group": "P4/nmm", "share_of_atoms": 0.286, "formation_energy_eV_per_atom": -0.648, "structure_is_by_analogy": true}], "energy_above_that_mixture_meV_per_atom": 47}, "notes_on_the_results": {"notes": ["The formation energy is relative to ferromagnetic fcc Ni, fcc Pd (ferromagnetic in r²SCAN, unlike the real metal; the moments lower that metal by about 10 meV per Pd atom) and diamond Si.", "The relaxed crystal is itself among the listed phases, one from Alexandria.", "No lower state came from starting with parallel spins."]}, "run_times": {"relaxation_and_ground_state": ["The learned potential PET-OMat, first guess at the structure, which DFT may not use (21 atoms): 10 s on 4 vCPUs (AMD EPYC).", "r²SCAN single point, 2 runs (21 atoms): 29 s (208 k-points, light settings) and 40 s (72 k-points, spin-polarised) on 4 vCPUs (AMD EPYC).", "r²SCAN single point, 3 runs (21 atoms): from 15 s to 19 s (both of those: 208 k-points, spin-polarised, light settings) on 16 vCPUs (AMD EPYC), summing to 52 s.", "r²SCAN relaxation (21 atoms, 208 k-points, 7 steps): 20 s on 16 vCPUs (AMD EPYC).", "r²SCAN single point with band energies (21 atoms, 224 k-points, bands at 140 k-points): 27 s on 16 vCPUs (AMD EPYC).", "Together these used 32 vCPU-minutes."]}}